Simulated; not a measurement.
{"formula": "Rb2Fe4O7", "space_group": "P-31m", "property": "relaxed structure and formation energy", "method": {"name": "r²SCAN+U (U = 2.5 eV on Fe)", "program": "dft", "known_error": "On oxides and halides with a U in our tests, it missed measured formation enthalpies by 0.03 eV per atom and volumes by 1% on average. Its competing phases and elements may have used any of our builds. Put on one zero, their energies agreed within 0.13 meV per atom in nine of ten, but about one magnetic run in fifty ended in another state."}, "notes": ["A learned potential took the relaxation's first steps, and DFT finished it. No distortion of lower symmetry was looked for, except any that an order of spins or orbitals brings, so the crystal may be unstable against one.", "The hull is built from a list of measured and predicted phases of these elements, in the same method. Most of those were relaxed by a learned potential and then loosely by DFT, which in a few left the potential's cell as it was.", "The energies of the metals with a U, and of O₂, F₂ and Cl₂, each have a shift that is fitted to measured formation enthalpies.", "A label such as Fe1 counts that element's sites, in the structure's order.", "The formation energy is relative to bcc Rb, Fe's fitted energy and O₂'s fitted energy.", "Our list of phases has no other structure of this formula, so none was compared.", "The relaxed crystal is itself among the listed phases, one from the Materials Project.", "Its gap is called direct or indirect in the zone of the magnetic cell, which is twice as large as the crystal's primitive cell and folds its bands.", "In our tests on oxides, the gap in r²SCAN with a U missed measured ones by 0.5 eV on average, and was about as often too wide as too narrow.", "r²SCAN+U can choose the wrong magnetic order, or give one to a crystal that really has none."], "values": {"formation_energy_eV_per_atom": -1.732, "energy_above_hull_meV_per_atom": 21, "band_gap_eV": 2.33, "gap_is_direct": false, "least_direct_gap_eV": 2.41, "density_g_per_cm3": 5.04, "volume_Å3_per_atom": 12.84, "magnetic_order": "antiferromagnetic", "kind_of_order_is_decided_in_this_method": true, "net_moment_μB_per_formula_unit": 0.0, "dimensions_of_bonding": 3, "is_polar": false, "nearest_neighbours_Å": {"Fe–O": 1.89, "Rb–O": 2.93}, "neighbours": {"Rb": "9 O (6 at 2.93 and 3 at 3.03 Å) and 3 Rb at 3.03 Å", "Fe1": "6 O at 2.05 Å [FeO₆ octahedron, angles 84 to 93°]", "Fe2": "4 O at 1.89 Å [FeO₄ tetrahedron, angles 105 to 114°]", "O1": "2 Fe at 1.89 Å (180° apart) and 6 Rb at 3.03 Å", "O2": "3 Fe (1 at 1.89 and 2 at 2.05 Å) and 2 Rb at 2.93 Å"}, "shortest_distances_of_other_pairs_Å": {"Fe–Fe": 3.03, "Rb–Fe": 3.49}, "lowest_mixture_of_other_formulas": [{"formula": "RbFeO2", "space_group": "Pbca", "share_of_atoms": 0.615, "formation_energy_eV_per_atom": -1.784, "structure_is_from": "the Materials Project"}, {"formula": "Fe2O3", "space_group": "R-3c", "share_of_atoms": 0.385, "formation_energy_eV_per_atom": -1.703, "structure_is_from": "the Materials Project"}], "energy_above_that_mixture_meV_per_atom": 21}, "structure": {"cell": {"a": 5.256, "c": 6.977}, "sites": [["Rb", "2c", "1/3", "2/3", 0], ["Fe", "2d", "1/3", "2/3", 0.5], ["Fe", "2e", 0, 0, 0.2704], ["O", "1a", 0, 0, 0], ["O", "6k", 0.347, 0, 0.3404]], "relaxed_in": "r²SCAN+U (U = 2.5 eV on Fe)", "before_relaxation": {"source": "a calculated one from the Materials Project", "space_group": "P-31m", "cell": {"a": 5.366, "c": 7.056}, "sites": [["Rb", "2c", "1/3", "2/3", 0], ["Fe", "2d", "1/3", "2/3", 0.5], ["Fe", "2e", 0, 0, 0.2729], ["O", "1a", 0, 0, 0], ["O", "6k", 0.3496, 0, 0.3395]]}}, "notes_on_the_results": {"notes": ["Through its 6 O, Fe1 shares edges with 3 Fe, and corners with 6 Fe (Fe–O–Fe 121°). Through its 4 O, Fe2 shares corners with 7 Fe (Fe–O–Fe 121 to 180°). That count leaves out Rb.", "Occupations of the d shells' natural orbitals, out of 1 for each spin, with U = 2.5 eV on Fe: Fe1, majority 1.00 × 3, 0.99 × 2 and minority 0.27 × 2, 0.09 × 3; Fe2, majority 0.99 × 5 and minority 0.22 × 3, 0.13 × 2."]}, "run_times": {"relaxation_and_ground_state": ["The learned potential PET-OMat, first guess at the structure, which DFT may not use (13 atoms): 12 s on 4 vCPUs (AMD EPYC).", "r²SCAN+U single point, 13 runs: from 4 s (13 atoms, 81 k-points, light settings) to 46 s (13 atoms, 294 k-points, spin-polarised) on 4 vCPUs, summing to 2.7 min.", "r²SCAN+U single point, 10 runs (26 atoms, spin-polarised): from 5 s (50 k-points, light settings) to 19 s (48 k-points, light settings) on 16 vCPUs (Intel Xeon), summing to 1.9 min.", "r²SCAN+U relaxation, 2 runs (spin-polarised): 8 s (26 atoms, 48 k-points, 5 steps) and 11 s (13 atoms, 81 k-points, 6 steps) on 16 vCPUs.", "r²SCAN+U single point with band energies, 4 runs (26 atoms, 147 k-points, spin-polarised): from 14 s (bands at 30 k-points) to 36 s (bands at 38 k-points) on 16 vCPUs, summing to 80 s.", "Together these used 69 vCPU-minutes."]}}